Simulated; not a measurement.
{"formula": "TiNi3", "space_group": "P6_3/mmc", "property": "the elastic constants, and the bulk, shear and Young's moduli, in a hybrid", "method": {"name": "small strains in a hybrid, starting from the crystal as relaxed in HSEsol", "program": "dft", "run_in": "HSEsol", "as_run": ["The DFT code strained the relaxed crystal in HSEsol. Its stresses are corrected for a coarse k-mesh by runs of r²SCAN. r²SCAN has next to no gap there, so that correction is rough."], "in_general": "The crystal is strained slightly along each independent direction, in the hybrid that relaxed it and its own magnetic order. Each cell's atoms are relaxed on a coarse k-mesh, and r²SCAN's change of stress on a fine one corrects for that, except in a magnetic or correlated insulator, or where a strain nearly closes r²SCAN's gap. The moduli are Hill's means at 0 K. The DFT code relaxes the crystal and each strained cell's atoms, and gives the stresses. Our own scripts combine them and fit the constants.", "caveats": ["Those differ slightly, which adds to the error of any difference between the runs, and can by itself fail a check."]}, "caution": "Some of these results are doubtful; see the notes after them.", "values": {"bulk_modulus_in_GPa": 232, "shear_modulus_in_GPa": 116, "Young's_modulus_in_GPa": 299}, "structure": {"cell": {"a": 4.988, "c": 8.163}, "sites": [["Ti", "2a", 0, 0, 0], ["Ti", "2c", "1/3", "2/3", 0.25], ["Ni", "6g", 0.5, 0, 0], ["Ni", "6h", 0.8285, 0.657, 0.25]], "relaxed_in": "HSEsol", "starting_structure": "a measured one from the Crystallography Open Database"}, "notes_on_the_results": {"notes": ["The DFT code strained the relaxed crystal in HSEsol. Its stresses are corrected for a coarse k-mesh by runs of r²SCAN. r²SCAN has next to no gap there, so that correction is rough.", "Elastic constants in GPa (atoms relaxed under strains of about 2%, x along a and y in the plane of a and b): C₁₁ = 402, C₁₂ = 155, C₁₃ = 138, C₃₃ = 422, C₄₄ = 98.9.", "A polycrystal, by Hill's mean: bulk modulus 232 GPa, shear modulus 116 GPa, Young's modulus 299 GPa, Poisson's ratio 0.29.", "With 48 k-points on the coarse mesh in place of 32, the bulk and shear moduli are 232 and 117 GPa, and single strains' stiffnesses move by up to 2%.", "Held at the hybrid's lattice and not its own, and with its atoms relaxed, r²SCAN gives a bulk modulus of 250 GPa and a shear modulus of 119 GPa."], "on_the_method": {"caveats": ["With 48 k-points on the coarse mesh in place of 32, the bulk and shear moduli are 232 and 117 GPa, and single strains' stiffnesses move by up to 2%."]}}, "run_times": {"this_calculation": ["r²SCAN relaxation in a fixed cell for the elastic constants, 5 runs (16 atoms, 1,008 k-points): from 29 s (3 steps) to 4.9 min (4 steps) on 16 vCPUs, summing to 10 min.", "HSEsol relaxation in a fixed cell for the elastic constants, 4 runs (16 atoms, 32 k-points): from 65 s to 10 min (both of those: 4 steps) on 16 vCPUs, summing to 15 min.", "r²SCAN single point for the elastic constants, 8 runs (16 atoms): from 18 s (32 k-points) to 32 s (48 k-points) on 4 vCPUs (Intel Xeon), summing to 3.3 min.", "r²SCAN single point for the elastic constants, 4 runs (16 atoms, 1,008 k-points): 9 s to 2.0 min each on 16 vCPUs, summing to 3.5 min.", "HSEsol single point for the elastic constants, 4 runs (16 atoms, 48 k-points): 48 to 85 s each on 16 vCPUs, summing to 4.3 min.", "Together these used 9.1 vCPU-hours."]}}